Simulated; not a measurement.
{"formula": "Sm(OH)2Cl", "space_group": "Pnma", "property": "refractive index and optical absorption", "method": {"name": "r²SCAN by independent particles, moved to HSE06's gap, without excitons, local fields, phonons or spin–orbit coupling", "program": "our DFT code"}, "notes": ["The 4f electrons of Sm are held in the core, so every transition from or to them is missing, and the real crystal can absorb light below these onsets.", "The onsets share the error of HSE06's gap. In our tests on 19 crystals other than halides to which it gave over 6 eV, HSE06 missed the measured gap, mostly an edge of absorption, by 0.65 eV on average, and was usually too narrow.", "The remaining notes are on the crystal's structure and ground state.", "Sm is calculated as trivalent, with its 4f electrons held in the core, so their moment and levels are left out. Its PAW file is pslibrary's, regenerated with an added f projector that was set by agreement with VASP.", "Sm's empty 4f level may really lie below the conduction band, and narrow the gap.", "The gap in r²SCAN is usually too narrow, unless a real 4f level lies inside it."], "structure": {"cell": {"a": 12.663, "b": 3.752, "c": 6.263}, "sites": [["Sm", "4c", 0.0609, 0.25, 0.2483], ["O", "4c", 0.0444, 0.25, 0.6332], ["O", "4c", 0.4184, 0.25, 0.5003], ["H", "4c", 0.1136, 0.25, 0.6988], ["H", "4c", 0.3475, 0.25, 0.4432], ["Cl", "4c", 0.2809, 0.25, 0.9092]], "relaxed_in": "r²SCAN", "starting_structure": "a measured one from the Crystallography Open Database"}, "values": {"refractive_index_at_long_wavelengths": 1.81, "electronic_permittivity": 3.26, "refractive_index_at_589_nm": 1.83, "refractive_index_at_589_nm_by_polarisation": {"along a": 1.83, "along b": 1.84, "along c": 1.81}, "birefringence_at_long_wavelengths": 0.035, "birefringence_at_589_nm": 0.038, "abbe_number": 52, "onset_of_direct_absorption_at_1_per_μm_eV": 6.85, "onset_above_band_gap_eV": 0.67, "onset_of_direct_absorption_at_10_per_μm_eV": 7.19, "direct_absorption_at_589_nm_per_μm": 0, "efficiency_of_an_ideal_solar_cell_0.5_μm_thick_by_direct_absorption_percent": 0.0}, "ground_state": {"method": "r²SCAN", "program": "our DFT code", "energy_above_hull_meV_per_atom": 0, "magnetic_order_without_4f_moments": "none"}, "notes_on_the_results": {"notes": ["Every transition is moved up by 0.95 eV, which makes the least direct gap 6.18 eV, as in HSE06. That is also its band gap.", "The transition across r²SCAN's least direct gap, at Γ, is forbidden or nearly so: its Kane energy 2|p|²/m is under 0.01 eV. The first transition at that point whose mean Kane energy is 1 eV or more lies 0.74 eV higher.", "Direct absorption that is under 1 per μm, but can still matter in a thick piece, begins at the least direct gap of 6.18 eV.", "Some polarisation reaches 1 per μm at 6.79 eV, and at 7.07 eV all of them do, a spread of 0.28 eV. By axis, it is first reached at 7.07 eV along a, 6.82 eV along b and 6.79 eV along c.", "Up to 13 eV, the mean ε₂, smoothed, has a peak of 6.3 at 9.5 eV."], "on_the_method": {"known_error": "We have no test with 4f electrons held in the core, and in our tests on 54 other crystals with direct gaps over 1.2 eV, it missed the refractive index measured below the gap by 3% on average."}}, "run_times": {"this_property": ["Our DFT code, HSE06 single point with band energies (24 atoms, 30 k-points, bands at 2 k-points): 82 s on 16 vCPUs (AMD EPYC).", "Our DFT code, r²SCAN single point with independent-particle optics, 2 runs (24 atoms, 64 k-points): 22 s (1 k-point for the optics, 64 empty bands) and 6.5 min (87 empty bands) on 4 vCPUs (AMD EPYC).", "Together these used 49 vCPU-minutes."]}}